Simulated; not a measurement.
{"formula": "KNaAl2Br8", "space_group": "R-3", "property": "refractive index and optical absorption", "method": {"name": "r²SCAN+rVV10 by independent particles, moved to HSE06's gap, without excitons, local fields, phonons or spin–orbit coupling", "program": "dft", "known_error": "In our tests on 54 crystals with direct gaps over 1.2 eV, it missed the refractive index measured below the gap by 3% on average, while Abbe numbers were about a quarter too high, and absorption near the edge was often only half the measured."}, "notes": ["The onsets rest on HSE06's gap, which is too narrow in such halides, and leave out excitons, which lower a real edge and so take back part of that error. In our tests on five, that gap lay from 1.5 eV under the measured edge of absorption to 0.3 above it.", "The remaining notes are on the crystal's structure and ground state.", "The gap of a halide in r²SCAN+rVV10 is typically 25 to 35% too narrow, by our tests."], "caution": "Some of these results are doubtful; see the notes after them.", "structure": {"cell": {"a": 6.728, "c": 28.563}, "sites": [["K", "3a", 0, 0, 0], ["Na", "3b", 0, 0, 0.5], ["Al", "6c", 0, 0, 0.2527], ["Br", "6c", 0, 0, 0.3332], ["Br", "18f", -0.0051, 0.3538, 0.4393]], "relaxed_in": "r²SCAN+rVV10", "starting_structure": "a calculated one from the Alexandria database"}, "values": {"refractive_index_at_long_wavelengths": 1.74, "electronic_permittivity": 3.04, "refractive_index_at_589_nm": 1.77, "refractive_index_at_589_nm_by_polarisation": {"across c": 1.78, "along c": 1.77}, "birefringence_at_long_wavelengths": 0.009, "birefringence_at_589_nm": 0.01, "abbe_number": 37, "onset_of_direct_absorption_at_1_per_μm_eV": 5.61, "onset_above_band_gap_eV": 0.1, "onset_of_direct_absorption_at_10_per_μm_eV": 6.41, "direct_absorption_at_589_nm_per_μm": 0, "efficiency_of_an_ideal_solar_cell_0.5_μm_thick_by_direct_absorption_percent": 0.0}, "ground_state": {"method": "r²SCAN+rVV10", "program": "dft", "energy_above_hull_meV_per_atom": 8, "magnetic_order": "none"}, "notes_on_the_results": {"notes": ["Every transition is moved up by 0.58 eV, which makes the least direct gap 5.54 eV, as in HSE06. The band gap in HSE06 is 5.52 eV, and without phonons nothing is absorbed between the two.", "The transition across r²SCAN+rVV10's least direct gap, at Γ, is allowed: its Kane energy 2|p|²/m is 2.66 eV, as a mean over polarisations (4.0 across c and 0.00 along c). That is summed over the 2 transitions within about 0.03 eV of the lowest.", "Some polarisation reaches 1 per μm at 5.57 eV, and at 5.72 eV all of them do, a spread of 0.15 eV. By axis, it is first reached at 5.57 eV across c and 5.72 eV along c.", "Up to 13 eV, the mean ε₂, smoothed by 0.1 eV, has a peak of 5.8 at 9.1 eV.", "Spin–orbit coupling, which is left out, narrows the least direct gap by 0.15 eV, and may move the onsets by as much."]}, "run_times": {"this_property": ["HSE06 single point with band energies (12 atoms, 16 k-points, bands at 5 k-points): 14 s on 16 vCPUs (Intel Xeon).", "r²SCAN+rVV10 single point with independent-particle optics (12 atoms, 49 k-points, 106 bands, k·p interpolation between the k-points): 59 s on 4 vCPUs (Intel Xeon).", "r²SCAN+rVV10 single point with independent-particle optics (12 atoms, 49 k-points, 1 k-point for the optics, 36 empty bands): 42 s on 4 vCPUs (Intel Xeon).", "Together these used 10 vCPU-minutes."]}}